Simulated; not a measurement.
{"formula": "BaYCuTe3", "space_group": "Cmcm", "property": "point defect", "of": {"defect": "interstitial H"}, "method": {"name": "r²SCAN+rVV10 supercell at one k-point, searched from several starting structures in PBEsol, corrected for its size, and set against HSE06's band edges", "program": "VASP 6.6.1, with our DFT code for the band edges and the permittivity, and pydefect 0.10.1 for the correction", "known_error": "Hydrogen's levels were 0.07 eV from measured ones on average in eight semiconductors; formation energies were 0.5 eV off for Schottky and Frenkel pairs, nearly all in halides, and a like calculation of neutral oxygen vacancies was 0.8 eV off."}, "notes": ["Charges from +1 to −1 were calculated, in a supercell of 48 atoms whose images lie 9.9 Å apart. There, at one mean-value k-point, away from Γ, VASP relaxed 13 defect structures with PBEsol, and then, with r²SCAN+rVV10, the best at each charge that the defect held. A relaxation stops, often at its first step in the second functional, once it is predicted to gain under 4 meV more in the first or 8 meV in the second, and that gain is counted. One that runs out of steps may have up to 50 meV left. The size correction (after Kumagai and Oba) uses a static permittivity of 13.5 to 17.6 by axis.", "H₂ is taken as no richer than at 1000 K and 1 bar, and all else is at 0 K.", "The remaining notes are on the crystal's structure and ground state.", "r²SCAN+rVV10 puts Cu's and Ag's filled d levels too high, so such a compound's gap is typically 0.6 to 1.1 eV too narrow, and can close.", "With spin–orbit coupling a gap in r²SCAN+rVV10 is usually too narrow, so it needn't be nearer the real one than the gap without."], "caution": "Some of these results are doubtful; see the notes after them.", "structure": {"cell": {"a": 4.41, "b": 14.79, "c": 11.355}, "sites": [["Ba", "4c", 0, 0.2507, 0.25], ["Y", "4a", 0, 0, 0], ["Cu", "4c", 0, 0.5334, 0.25], ["Te", "4c", 0, 0.9306, 0.25], ["Te", "8f", 0, 0.3625, 0.5613]], "relaxed_in": "r²SCAN+rVV10", "starting_structure": "a measured one from the Crystallography Open Database"}, "values": {"host_band_gap_eV": 1.16, "stable_charges": [1, 0, -1], "transition_levels": [{"charges": "+1/0", "above_valence_band_eV": 0.66, "below_conduction_band_eV": 0.5}, {"charges": "0/-1", "above_valence_band_eV": 0.68, "below_conduction_band_eV": 0.48}], "formation_energy_with_fermi_level_at_valence_band_top_eV": {"+1": 1.31, "0": 1.97, "-1": 2.65}, "formation_energy_with_fermi_level_in_mid_gap_eV": 1.89, "growth_for_these_energies": {"favours_the_defect": "most", "chemical_potentials_from_elements_at_0_K_eV": {"H": -0.71}, "in_equilibrium_with": ["H₂ gas at 1000 K and 1 bar"]}, "unpaired_electrons": {"+1": 0, "0": 1, "-1": 0}, "capture_of_a_carrier": {"charge_before": 0, "captures": "hole", "zero_phonon_line_eV": 0.66, "relaxation_energy_eV": 0.57, "mean_phonon_energy_meV": null, "huang_rhys_factor": null, "classical_barrier_to_nonradiative_capture_eV": null, "emission_peak_if_radiative_eV": null, "emission_width_at_300_K_eV": null}}, "ground_state": {"method": "r²SCAN+rVV10", "program": "our DFT code", "energy_above_hull_meV_per_atom": 0, "magnetic_order": "none"}, "notes_on_the_results": {"notes": ["Aligned by the mean electrostatic potential, HSE06's valence-band top lies 0.36 eV below r²SCAN+rVV10's, and its conduction-band bottom 0.06 eV above r²SCAN+rVV10's, whose gap is 0.74 eV with the supercell's settings. These values leave out spin–orbit coupling, which narrows the ground state's gap by 0.19 eV. Unless it is said below, a deep level stays put while those edges move, so its depth changes by that edge's shift.", "At a charge of +1, it has 1 Te at 1.66 Å, and one Cu atom has moved 1.4 Å away from it. At a charge of 0, with one unpaired electron and 42% of the atoms' spin on one Cu and one Te, it has 1 Cu at 1.59 Å and 2 Y at 2.32 Å. At a charge of −1, it has 1 Cu at 1.77 Å and 2 Y at 2.12 Å.", "At a charge of 0 the defect can capture a hole from the valence-band top, which frees 0.66 eV. The atoms then rearrange, by 16.1 amu^½ Å in mass-weighted distance, and give 0.57 eV to phonons, so the emission peaks at 0.08 eV. Of that relaxation, 0.11 eV is the correction for the cell's size, mostly for the ions' polarisation beyond it. The motion and its forces are only those within the cell. An atom moves by 1.5 Å or more, so that distance is too long if a like site lies nearer. By the forces that set off that motion, the phonons' mean energy is 21 meV, and so the Huang–Rhys factor is 27. That makes the band 0.26 eV wide at half its height in the cold, and 0.42 eV at 300 K. The two states' parabolas cross 0.00 eV up, which is the classical barrier to capture without light. Any error in HSE06's gap passes into these energies. One pair of parabolas doesn't describe so long a move, so the phonons' energy, the Huang–Rhys factor and the barrier can't be trusted. By these energies so much of what the capture frees goes to phonons that it would hardly give light, so its peak and width are only for information. In our tests in GaN, this method's emission peaks were 0.15 to 0.9 eV too low.", "The charge 0 is stable by only 0.01 eV, which is within this method's error, so it may not be stable at all. Only its likeliest places were calculated, so a lower one may have been missed. Only the nearest neighbours are listed, so longer bonds may be left out."]}, "run_times": {"this_property": ["Our DFT code, r²SCAN single point, 2 runs (12 atoms): 10 s (24 k-points) and 18 s (120 k-points) on 4 vCPUs (AMD EPYC).", "Our DFT code, r²SCAN single point with band energies (12 atoms, 80 k-points, bands at 82 k-points): 15 s on 16 vCPUs (AMD EPYC).", "Our DFT code, r²SCAN single point with band energies (12 atoms, 80 k-points, bands at 17 k-points): 11 s on 4 vCPUs (AMD EPYC).", "Our DFT code, HSE06 single point with band energies (12 atoms, 48 k-points, bands at 1 k-point): 3.0 min on 16 vCPUs (AMD EPYC).", "Our DFT code, HSE06 single point (12 atoms, 48 k-points): 2.6 min on 16 vCPUs (AMD EPYC).", "Our DFT code, r²SCAN single point with band energies (12 atoms, 81 k-points, bands at 4 k-points): 20 s on 4 vCPUs (AMD EPYC).", "Our DFT code, r²SCAN DFPT Γ-point phonons, permittivity and Born charges with their ground state (12 atoms, 80 k-points, 605-point k-mesh for the density and further k-points of its own for the field's response): 2.7 min on 16 vCPUs (AMD EPYC).", "pydefect, finite-size charge corrections, 15 runs: 2 to 4 s each on 4 vCPUs (AMD EPYC), summing to 42 s.", "Its runs, timed or not, include those on the perfect crystal, and any on an element, but not those behind its hull of competing phases."]}}